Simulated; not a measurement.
{"formula": "Y4CrOS6", "space_group": "Pmn2_1", "property": "surface energy and band edges", "of": {"face": "(0 1 0)", "termination": "2 S, with Y at 0.51 Å and YO at 1.03 Å beneath it as cut"}, "method": {"name": "r²SCAN on a slab, with HSE06 for the band edges that are marked so", "program": "dft", "known_error": "Magnets with a gap are untested, and on ten faces of other crystals ionisation energies were on average 0.8 eV too low in r²SCAN and 0.4 eV off in HSE06, and up to 1.7 and 1.1 too low."}, "notes": ["The slab was started in the crystal's magnetic order, and no other was tried at the face.", "The band edges are the crystal's own, and leave out the face's states in the gap.", "The moments are sizes, for each element's outermost atoms, however deep those lie. Each is within a sphere whose radius is about 0.4 of its atom's shortest bond, so a change in that bond at the face changes the value by that alone.", "The cut breaks 16.9 Y–S (2.77 to 3.27 Å) and 3.4 Y–O (2.24 Å) bonds per nm², for the two new faces together.", "The slab's atoms weren't shaken in DFT, so any distortion that orders the orbitals at the face may have been missed. In our tests with a U on six faces whose ions have a choice of orbitals, shaking lowered two surface energies, by 12 and 23%.", "The slab is bare and stoichiometric. A learned potential (PET-OMat) chose its cut and starting positions, from which r²SCAN relaxed it, with its middle held. A reconstruction may have been missed.", "The remaining notes are on the crystal's structure and ground state.", "r²SCAN can choose the wrong magnetic order, or give one to a crystal that really has none.", "r²SCAN puts the magnetic metals Cr, Fe and Co too low in energy beside many of their compounds, so this crystal's energy above the hull may be too high."], "caution": "Some of these results are doubtful; see the notes after them.", "values": {"surface_energy_J_per_m2": 0.79, "ionisation_energy_eV": 4.57, "electron_affinity_eV": 4.06, "ionisation_energy_hse06_eV": 5.39, "electron_affinity_hse06_eV": 3.38, "gap_at_face_eV": 0.33, "filled_surface_states_above_valence_top_eV": 0.19, "tensile_surface_stress_averaged_over_directions_N_per_m": 0.7, "outer_atoms_move_out_from_slab_middle_A": {"S": -0.05}, "moment_within_spheres_of_topmost_atoms_μB": {"Cr": 3.2}, "their_moment_within_spheres_in_the_crystal_μB": {"Cr": 3.26}}, "structure": {"cell": {"a": 9.067, "b": 15.716, "c": 6.538}, "sites": [["Y", "2a", 0, 0.0496, 0], ["Y", "2a", 0, 0.45, 0.4601], ["Y", "2a", 0, 0.5836, 0.9908], ["Y", "2a", 0, 0.8996, 0.5306], ["Y", "4b", 0.1999, 0.6506, 0.4628], ["Y", "4b", 0.2072, 0.8545, 0.9946], ["Cr", "2a", 0, 0.252, 0.8199], ["Cr", "2a", 0, 0.2531, 0.3192], ["O", "2a", 0, 0.5823, 0.3333], ["O", "2a", 0, 0.9162, 0.8688], ["S", "2a", 0, 0.1256, 0.6175], ["S", "2a", 0, 0.3772, 0.0533], ["S", "2a", 0, 0.7171, 0.7374], ["S", "2a", 0, 0.7779, 0.2473], ["S", "4b", 0.1858, 0.1873, 0.0983], ["S", "4b", 0.187, 0.3113, 0.5658], ["S", "4b", 0.1942, 0.9818, 0.2902], ["S", "4b", 0.2008, 0.5176, 0.7358]], "relaxed_in": "r²SCAN", "starting_structure": "a guess, made by putting other elements into another crystal's structure, and relaxing or resizing it with learned potentials", "slab": {"atoms": 96, "thickness_A": 31.4, "surface_cell": {"a": 6.54, "b": 9.07, "gamma": 90.0}}}, "ground_state": {"method": "r²SCAN", "program": "dft", "energy_above_hull_meV_per_atom": 60, "magnetic_order": "ferrimagnetic"}, "notes_on_the_results": {"notes": ["Another cut of this face, which the learned potential puts about as low or lower, wasn't calculated to the end or failed a check.", "The remaining notes are on the crystal's structure and ground state.", "The crystal's relaxation began in space group P6_3mc with 24 atoms in the primitive cell, and didn't keep that symmetry.", "Its opposed Cr moments are equal, as in an antiferromagnet, and it counts as ferrimagnetic only because no symmetry relates their sites.", "Against the structure on which the magnetic orders were first compared, the lowest one's relaxation shifts atoms by up to 0.30 Å.", "Without a U, the gap in r²SCAN of a compound with moments on an open d shell can be several times too narrow."]}, "run_times": {"this_property": ["The learned potential PET-OMat, first guess at the structure, which DFT may not use (48 atoms): 12 s on 4 vCPUs (AMD EPYC).", "The learned potential PET-OMat, screening and relaxations of candidate slabs, 4 runs: from 2.4 min (at most 96 atoms, 1 face) to 8.0 min (at most 200 atoms, 5 faces) on 16 vCPUs, summing to 20 min.", "r²SCAN relaxation in a fixed cell, 9 runs (spin-polarised, cell with vacuum): from 83 s (48 atoms, 12 k-points, 7 steps) to 14 min (96 atoms, 18 k-points, 6 steps) on 16 vCPUs, summing to 51 min.", "r²SCAN relaxation in a fixed cell, 3 runs (144 atoms, spin-polarised, cell with vacuum): from 5.3 min (12 k-points, 6 steps) to 23 min (18 k-points, 9 steps) on 32 vCPUs, summing to 43 min.", "r²SCAN single point, 13 runs (spin-polarised): from 30 s (48 atoms, 6 k-points, cell with vacuum) to 6.8 min (96 atoms, 36 k-points, cell with vacuum) on 16 vCPUs, summing to 40 min.", "r²SCAN single point, 3 runs (144 atoms, spin-polarised, cell with vacuum): from 10 min (36 k-points) to 14 min (27 k-points) on 32 vCPUs, summing to 37 min.", "r²SCAN single point with band energies, 3 runs (spin-polarised): from 20 s (48 atoms, 8 k-points, bands at 1 k-point) to 5.0 min (96 atoms, 20 k-points, bands at 14 k-points, cell with vacuum) on 16 vCPUs, summing to 6.0 min.", "r²SCAN single point with band energies, 2 runs (144 atoms, 27 k-points, bands at 10 k-points, spin-polarised, cell with vacuum): 13 to 18 min each on 32 vCPUs (Intel Xeon).", "HSE06 single point with band energies (48 atoms, 8 k-points, bands at 2 k-points, spin-polarised): 2.4 min on 32 vCPUs (Intel Xeon).", "HSE06 single point (48 atoms, 6 k-points, spin-polarised, cell with vacuum): 2.8 min on 16 vCPUs (AMD EPYC).", "HSE06 single point, 3 runs (96 atoms, 8 k-points, spin-polarised, cell with vacuum): 34 to 44 min each on 32 vCPUs (Intel Xeon), summing to 1.9 h.", "Together these used 152 vCPU-hours.", "These runs were for 5 cuts of its faces together."]}}